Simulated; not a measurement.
{"series": "Core levels of the products of the adsorption of the chlorosilanes on hydroxylated hexagonal La₂O₃(0001), with 10.0 OH per nm²", "what_changes": "the number of Cl", "about": "These values are gathered from the members' own records, and the series may have further members that aren't given here. A pair of members is compared in the methods that have both. The methods disagree on it if two put it in opposite orders, each by more than any stated margin, and it's otherwise too close to tell if one is within that margin. Signs are counted likewise. A percentage is null where the mean size is within the margin. Agreement between methods doesn't show that they're right.", "quantities": [{"quantity": "Si 2p3/2 binding energy from the clean face's vacuum level, in eV", "methods_and_checks": ["Plane-wave PAW DFT in VASP 6.6.1, as the difference of total energies with and without a core hole, corrected on a surface for the hole's periodic images. Each functional takes the same structure, which r²SCAN+rVV10 in our DFT code relaxed, mostly from a learned potential's proposal. Each element's binding energies are tied to one measured line, so the functionals' agreement on their size shows little, and it's their changes between members that test them. The runs have a frozen core, and on our test molecules r²SCAN's 2p shifts of Al, Si, P and S were on average 6 to 7% larger than all-electron PySCF's, by up to 0.6 eV, and some metals' were off by as large a share or more. A small shift whose initial- and final-state parts nearly cancel can be off by a larger one. A member with unlike atoms of an element gives the sort that its note names. Unless the quantity names an element, that atom can be of another element from one member to the next, as the one that binds comes first. Outside metals each face has its own zero, its vacuum level, so a change of binding energy between faces includes that of their potentials, and spectra wouldn't show it as it stands. Members can differ in their site and coverage, and their own records have the known errors."], "members": [{"member": "SiH2Cl2", "note": "2p3/2 of Si in SiH2, bonded to 2 H, and to 2 O of the surface; its own record has a doubt; its sort is unchecked against measurements. Its energy was slow to settle, as La₂O₃'s is without a hole too.", "r²SCAN": 106.26, "HSE06": 106.33, "PBEsol": 106.07}, {"member": "SiHCl3", "note": "2p3/2 of Si in Cl2HSi, bonded to H and 2 Cl, and to O of the surface; its own record has a doubt; its sort is unchecked against measurements. Its energy was slow to settle, as La₂O₃'s is without a hole too.", "r²SCAN": 106.4, "HSE06": 106.48, "PBEsol": 106.22}, {"member": "SiCl4", "note": "2p3/2 of Si in Cl3Si, bonded to 3 Cl, and to O of the surface; its own record has a doubt; its sort is unchecked against measurements. Its energy was slow to settle, as La₂O₃'s is without a hole too.", "r²SCAN": 106.72, "HSE06": 106.78, "PBEsol": 106.51}], "agreement": {"margin": 0.1, "all methods": {"on_each_member's_sign": {"agree": 3, "disagree": 0}, "on_each_pair's_order": {"agree": 3, "disagree": 0}}, "HSE06 against r²SCAN": {"on_each_member's_sign": {"agree": 3, "disagree": 0}, "on_each_pair's_order": {"agree": 3, "disagree": 0}, "mean_difference": 0.07, "mean_absolute_difference_as_percent_of_the_mean_size": 0.1, "mean_absolute_difference_in_changes_between_members_as_percent_of_their_mean_size": 4.3}, "PBEsol against r²SCAN": {"on_each_member's_sign": {"agree": 3, "disagree": 0}, "on_each_pair's_order": {"agree": 3, "disagree": 0}, "mean_difference": -0.193, "mean_absolute_difference_as_percent_of_the_mean_size": 0.2, "mean_absolute_difference_in_changes_between_members_as_percent_of_their_mean_size": 6.5}}}, {"quantity": "shift of the named atom's line from the free molecule's, in eV", "methods_and_checks": ["Plane-wave PAW DFT in VASP 6.6.1, as the difference of total energies with and without a core hole, corrected on a surface for the hole's periodic images. Each functional takes the same structure, which r²SCAN+rVV10 in our DFT code relaxed, mostly from a learned potential's proposal. Each element's binding energies are tied to one measured line, so the functionals' agreement on their size shows little, and it's their changes between members that test them. The runs have a frozen core, and on our test molecules r²SCAN's 2p shifts of Al, Si, P and S were on average 6 to 7% larger than all-electron PySCF's, by up to 0.6 eV, and some metals' were off by as large a share or more. A small shift whose initial- and final-state parts nearly cancel can be off by a larger one. A member with unlike atoms of an element gives the sort that its note names. Unless the quantity names an element, that atom can be of another element from one member to the next, as the one that binds comes first. Outside metals each face has its own zero, its vacuum level, so a change of binding energy between faces includes that of their potentials, and spectra wouldn't show it as it stands. Members can differ in their site and coverage, and their own records have the known errors."], "members": [{"member": "SiH2Cl2", "note": "2p3/2 of Si in SiH2, bonded to 2 H, and to 2 O of the surface; counted from free SiH2Cl2's Si bonded to 2 H and 2 Cl; its own record has a doubt; its sort is unchecked against measurements. Its energy was slow to settle, as La₂O₃'s is without a hole too.", "r²SCAN": -2.58, "HSE06": -2.55, "PBEsol": -2.66}, {"member": "SiHCl3", "note": "2p3/2 of Si in Cl2HSi, bonded to H and 2 Cl, and to O of the surface; counted from free SiHCl3's Si bonded to H and 3 Cl; its own record has a doubt; its sort is unchecked against measurements. Its energy was slow to settle, as La₂O₃'s is without a hole too.", "r²SCAN": -3.15, "HSE06": -3.13, "PBEsol": -3.16}, {"member": "SiCl4", "note": "2p3/2 of Si in Cl3Si, bonded to 3 Cl, and to O of the surface; counted from free SiCl4's Si bonded to 4 Cl; its own record has a doubt; its sort is unchecked against measurements. Its energy was slow to settle, as La₂O₃'s is without a hole too.", "r²SCAN": -3.48, "HSE06": -3.5, "PBEsol": -3.47}], "agreement": {"margin": 0.1, "all methods": {"on_each_member's_sign": {"agree": 3, "disagree": 0}, "on_each_pair's_order": {"agree": 3, "disagree": 0}}, "HSE06 against r²SCAN": {"on_each_member's_sign": {"agree": 3, "disagree": 0}, "on_each_pair's_order": {"agree": 3, "disagree": 0}, "mean_difference": 0.01, "mean_absolute_difference_as_percent_of_the_mean_size": 0.8, "mean_absolute_difference_in_changes_between_members_as_percent_of_their_mean_size": 5.6}, "PBEsol against r²SCAN": {"on_each_member's_sign": {"agree": 3, "disagree": 0}, "on_each_pair's_order": {"agree": 3, "disagree": 0}, "mean_difference": -0.0267, "mean_absolute_difference_as_percent_of_the_mean_size": 1.1, "mean_absolute_difference_in_changes_between_members_as_percent_of_their_mean_size": 10.0}}}, {"quantity": "Cl 2p3/2 binding energy from the clean face's vacuum level, in eV", "methods_and_checks": ["Plane-wave PAW DFT in VASP 6.6.1, as the difference of total energies with and without a core hole, corrected on a surface for the hole's periodic images. Each functional takes the same structure, which r²SCAN+rVV10 in our DFT code relaxed, mostly from a learned potential's proposal. Each element's binding energies are tied to one measured line, so the functionals' agreement on their size shows little, and it's their changes between members that test them. The runs have a frozen core, and on our test molecules r²SCAN's 2p shifts of Al, Si, P and S were on average 6 to 7% larger than all-electron PySCF's, by up to 0.6 eV, and some metals' were off by as large a share or more. A small shift whose initial- and final-state parts nearly cancel can be off by a larger one. A member with unlike atoms of an element gives the sort that its note names. Unless the quantity names an element, that atom can be of another element from one member to the next, as the one that binds comes first. Outside metals each face has its own zero, its vacuum level, so a change of binding energy between faces includes that of their potentials, and spectra wouldn't show it as it stands. Members can differ in their site and coverage, and their own records have the known errors."], "members": [{"member": "SiH2Cl2", "note": "2p3/2 of Cl, bonded to La of the surface; its own record has a doubt; its sort is unchecked against measurements. Its energy was slow to settle, as La₂O₃'s is without a hole too.", "r²SCAN": 201.83, "HSE06": 201.81, "PBEsol": 201.93}, {"member": "SiHCl3", "note": "2p3/2 of Cl, bonded to 3 La of the surface; its own record has a doubt; its sort is unchecked against measurements. Its energy was slow to settle, as La₂O₃'s is without a hole too.", "r²SCAN": 201.67, "HSE06": 201.63, "PBEsol": 201.72}, {"member": "SiCl4", "note": "2p3/2 of Cl, bonded to La of the surface; its own record has a doubt; its sort is unchecked against measurements. Its energy was slow to settle, as La₂O₃'s is without a hole too.", "r²SCAN": 201.06, "HSE06": 201.0, "PBEsol": 201.19}], "agreement": {"margin": 0.1, "all methods": {"on_each_member's_sign": {"agree": 3, "disagree": 0}, "on_each_pair's_order": {"agree": 3, "disagree": 0}}, "HSE06 against r²SCAN": {"on_each_member's_sign": {"agree": 3, "disagree": 0}, "on_each_pair's_order": {"agree": 3, "disagree": 0}, "mean_difference": -0.04, "mean_absolute_difference_as_percent_of_the_mean_size": 0.0, "mean_absolute_difference_in_changes_between_members_as_percent_of_their_mean_size": 5.2}, "PBEsol against r²SCAN": {"on_each_member's_sign": {"agree": 3, "disagree": 0}, "on_each_pair's_order": {"agree": 3, "disagree": 0}, "mean_difference": 0.0933, "mean_absolute_difference_as_percent_of_the_mean_size": 0.0, "mean_absolute_difference_in_changes_between_members_as_percent_of_their_mean_size": 10.4}}}, {"quantity": "shift from the substrate's own line, of a surface atom that the species has changed, in eV", "methods_and_checks": ["Plane-wave PAW DFT in VASP 6.6.1, as the difference of total energies with and without a core hole, corrected on a surface for the hole's periodic images. Each functional takes the same structure, which r²SCAN+rVV10 in our DFT code relaxed, mostly from a learned potential's proposal. Each element's binding energies are tied to one measured line, so the functionals' agreement on their size shows little, and it's their changes between members that test them. The runs have a frozen core, and on our test molecules r²SCAN's 2p shifts of Al, Si, P and S were on average 6 to 7% larger than all-electron PySCF's, by up to 0.6 eV, and some metals' were off by as large a share or more. A small shift whose initial- and final-state parts nearly cancel can be off by a larger one. A member with unlike atoms of an element gives the sort that its note names. Unless the quantity names an element, that atom can be of another element from one member to the next, as the one that binds comes first. Outside metals each face has its own zero, its vacuum level, so a change of binding energy between faces includes that of their potentials, and spectra wouldn't show it as it stands. Members can differ in their site and coverage, and their own records have the known errors."], "members": [{"member": "SiH2Cl2", "note": "1s of surface O bonded to H and 2 La, and to Si of the species; its own record has a doubt; its sort is unchecked against measurements. Its energy was slow to settle, as La₂O₃'s is without a hole too.", "r²SCAN": 4.47, "HSE06": 4.52, "PBEsol": 4.12}, {"member": "SiHCl3", "note": "1s of surface O bonded to 2 La, and to Si of the species; its own record has a doubt; its sort is unchecked against measurements. Its energy was slow to settle, as La₂O₃'s is without a hole too.", "r²SCAN": 2.43, "HSE06": 2.46, "PBEsol": 2.23}, {"member": "SiCl4", "note": "1s of surface O bonded to 2 La, and to Si of the species; its own record has a doubt; its sort is unchecked against measurements. Its energy was slow to settle, as La₂O₃'s is without a hole too.", "r²SCAN": 2.18, "HSE06": 2.2, "PBEsol": 2.01}], "agreement": {"margin": 0.1, "all methods": {"on_each_member's_sign": {"agree": 3, "disagree": 0}, "on_each_pair's_order": {"agree": 3, "disagree": 0}}, "HSE06 against r²SCAN": {"on_each_member's_sign": {"agree": 3, "disagree": 0}, "on_each_pair's_order": {"agree": 3, "disagree": 0}, "mean_difference": 0.0333, "mean_absolute_difference_as_percent_of_the_mean_size": 1.1, "mean_absolute_difference_in_changes_between_members_as_percent_of_their_mean_size": 1.3}, "PBEsol against r²SCAN": {"on_each_member's_sign": {"agree": 3, "disagree": 0}, "on_each_pair's_order": {"agree": 3, "disagree": 0}, "mean_difference": -0.24, "mean_absolute_difference_as_percent_of_the_mean_size": 7.9, "mean_absolute_difference_in_changes_between_members_as_percent_of_their_mean_size": 7.9}}}]}